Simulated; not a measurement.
{"formula": "Bi2CuMnS5", "space_group": "Cmc2_1", "property": "band gap", "method": {"name": "HSE06, without phonons or spin–orbit coupling", "program": "dft", "known_error": "In our tests on 44 magnetic insulators of 3d metals, HSE06 missed the measured gap, mostly an edge of absorption, by 0.7 eV on average, and was usually too wide."}, "notes": ["The least direct gap is taken within one spin.", "Spin–orbit coupling, which is left out, may narrow or close this gap.", "In our tests on 266 insulators with bismuth, it took 0.45 eV off the gap in the median, and up to 1.7.", "HSE06's band edges were sought on its k-mesh, at points where the ground state's bands lie at or near their edges, and where its own levels pointed to a narrower gap. So a place that symmetry doesn't fix is usually taken from those bands, and is only rough.", "HSE06 can hold up moments and open a false gap in a compound that is really a metal, as many with one d electron or a mixed valence are.", "HSE06 with spin–orbit coupling isn't set up here for magnets.", "Coordinates of k are in the reciprocal axes of the conventional cell.", "The remaining notes are on the crystal's structure and ground state.", "Without a U, r²SCAN can turn an insulating sulfide or selenide with moments into a metal, as r²SCAN did GaV₄S₈ in our tests, though most such metals had no gap in HSE06 either.", "r²SCAN can give a metal moments that are too large, or that the real one lacks, and can choose the wrong order."], "values": {"band_gap_eV": 0.06, "gap_type": "indirect", "valence_top_at": "near k = (0.2, 1, 0)", "conduction_bottom_at": "Γ", "least_direct_gap_eV": 0.19, "least_direct_gap_at": "near k = (0, 0.12, 0)", "band_gap_with_spin_orbit_eV": null}, "structure": {"cell": {"a": 3.853, "b": 17.831, "c": 11.555}, "sites": [["Bi", "4a", 0, 0.0996, 0], ["Bi", "4a", 0, 0.1484, 0.4037], ["Cu", "4a", 0, 0.4256, 0.173], ["Mn", "4a", 0, 0.2007, 0.7315], ["S", "4a", 0, 0.0686, 0.7739], ["S", "4a", 0, 0.2921, 0.3791], ["S", "4a", 0, 0.3073, 0.0865], ["S", "4a", 0, 0.339, 0.738], ["S", "4a", 0, 0.4975, 0.0107]], "relaxed_in": "r²SCAN", "starting_structure": "a calculated one from the Alexandria database"}, "ground_state": {"method": "r²SCAN", "program": "dft", "energy_above_hull_meV_per_atom": 60, "band_gap_eV": 0.0, "band_gap_with_spin_orbit_eV": 0.0, "magnetic_order": "ferromagnetic"}, "notes_on_the_results": {"notes": ["Both edges belong to the majority spin."]}, "run_times": {"this_property": ["HSE06 single point with band energies, 6 runs (18 atoms, 60 k-points, spin-polarised): from 96 s (bands at 5 k-points) to 2.3 min (bands at 9 k-points) on 32 vCPUs (AMD EPYC), summing to 11 min.", "PBEsol+U single point, 2 runs (18 atoms, 10 k-points, spin-polarised): 14 to 15 s each on 4 vCPUs (AMD EPYC).", "PBEsol+U search for the lowest filling of the orbitals (18 atoms, 10 k-points, spin-polarised, light settings): 24 s on 4 vCPUs (AMD EPYC).", "Together these used 6.1 vCPU-hours."]}}